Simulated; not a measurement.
{"formula": "BaHgS2", "space_group": "Pmc2_1", "property": "relaxed structure and ground state", "method": {"name": "SCAN", "program": "VASP 6.6.1", "in_general": "The crystal is relaxed with density functional theory in VASP, a plane-wave PAW code, using SCAN, a meta-GGA functional, with spin. DFT starts from a learned potential's guess (PET-MAD or PET-OMat) where that lies near the starting structure, and from the starting structure too where the guess goes far. A few collinear magnetic orders are tried wherever a moment survives, and the relaxation keeps the starting symmetry unless such an order lowers it. All this is at 0 K, for perfectly ordered crystals, without zero-point energy, spin–orbit coupling, a Hubbard U or long-range dispersion forces. VASP gives the energies, forces and stresses, and our own optimiser moves the atoms and the cell, with the stress corrected for the finite cutoff."}, "values": {"volume_Å3_per_atom": 28.28, "density_g_per_cm3": 5.9, "formation_energy_eV_per_atom": -1.382, "band_gap_eV": 1.47, "least_direct_gap_eV": 1.47, "magnetic_order": "none"}, "structure": {"cell": {"a": 4.238, "b": 14.464, "c": 7.381}, "sites": [["Ba", "2a", 0, 0.1011, 0], ["Ba", "2a", 0, 0.39, 0.3261], ["Hg", "2b", 0.5, 0.1428, 0.5046], ["Hg", "2b", 0.5, 0.3541, 0.845], ["S", "2a", 0, 0.222, 0.6152], ["S", "2b", 0.5, 0.018, 0.2782], ["S", "2b", 0.5, 0.263, 0.1058], ["S", "2b", 0.5, 0.4677, 0.6202]], "relaxed_in": "SCAN", "starting_structure": "a measured one from the Crystallography Open Database", "before_relaxation": {"space_group": "Pmc2_1", "cell": {"a": 4.217, "b": 14.409, "c": 7.335}, "sites": [["Ba", "2a", 0, 0.102, 0], ["Ba", "2a", 0, 0.391, 0.3233], ["Hg", "2b", 0.5, 0.1409, 0.5019], ["Hg", "2b", 0.5, 0.351, 0.8359], ["S", "2a", 0, 0.222, 0.6129], ["S", "2b", 0.5, 0.0164, 0.2757], ["S", "2b", 0.5, 0.2628, 0.1047], ["S", "2b", 0.5, 0.4682, 0.6138]]}}, "measured": ["Measured at an unlisted temperature: a = 4.217 Å, b = 14.409 Å and c = 7.335 Å (Wu et al., Inorganic Chemistry, 2015; COD 4342638). The relaxed volume is 1.5% larger. In the measured cell, the relaxed fractional coordinates put every atom within 0.07 Å of its measured place."], "notes_on_the_results": {"notes": ["Relaxed BaHgS₂: space group Pmc2_1, 16 atoms in the primitive cell, 28.28 Å³ per atom, 5.90 g/cm³", "Neighbours: Ba1 has 7 S at 3.18 to 3.34 Å. Ba2 has 7 S (3 at 3.23, 2 at 3.24 and 2 at 3.32 Å). Hg1 has 4 S (1 at 2.46, 2 at 2.54 and 1 at 3.08 Å) [HgS₃ trigonal plane; 1 more S at 3.42 Å]. Hg2 has 2 S at 2.33 and 2.34 Å (170° apart) [3 more S at 3.28 to 3.32 Å]. S1 has 2 Hg at 2.54 Å (113° apart) and 2 Ba at 3.23 and 3.34 Å. S2 has 2 Hg at 2.46 and 3.08 Å and 4 Ba (2 at 3.18 and 2 at 3.19 Å). S3 and S4 have 1 Hg at 2.33 to 2.34 Å and 4 Ba at 3.23 to 3.32 Å. The shortest Hg–Hg distance is 3.96 Å.", "Formation energy: −1.382 eV per atom, from bcc Ba (space group Im-3m), simple cubic Hg (space group Pm-3m; SCAN puts this form 1 meV per atom lower than α-Hg) and orthorhombic S₈ (space group Fddd).", "Magnetism: no moments survive from a start with parallel spins.", "Band gap (SCAN): 1.47 eV, direct, at the zone-boundary point k = (0, 0.5, 0). Here k is in the reciprocal axes of the conventional cell."]}, "run_times": {"this_calculation": ["VASP, SCAN single point, 2 runs (16 atoms): 6.2 min (12 k-points, spin-polarised, light settings) and 8.5 min (40 k-points) on 4 vCPUs (AMD EPYC).", "The learned potential PET-OMat, finite-difference Hessian to precondition DFT's relaxation (16 atoms): 9 s on 4 vCPUs (AMD EPYC).", "VASP, SCAN relaxation (16 atoms, 12 k-points, 5 steps): 8.7 min on 16 vCPUs (Intel Xeon).", "VASP, SCAN single point with band energies (16 atoms, 24 k-points, bands at 48 k-points): 8.8 min on 16 vCPUs (AMD EPYC).", "Together these used 5.7 vCPU-hours."]}}